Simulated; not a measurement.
{"formula": "FrIrCl6", "space_group": "R-3m", "property": "magnetic ordering temperature, exchange couplings and magnons", "method": {"name": "r²SCAN linear response, with a classical Monte Carlo", "program": "The DFT code and UppASD 6.0.2"}, "notes": ["These values belong to the calculated collinear order, which may well not be the real one, and another order would have others.", "The spins are turned slightly, with all the electrons free to relax, and the energy is mapped on E = −Σ J e·e over pairs of unit vectors, so a positive J favours parallel spins.", "The Curie–Weiss temperature is much rougher than an ordering temperature, and can have the wrong sign where couplings compete.", "A coupling's neighbours are the number of such pairs that an atom of its first site has, on average.", "The values leave out spin–orbit coupling.", "The remaining notes are on the crystal's structure and ground state.", "Nearly all the compounds of Fr from which the hull is built are copies of like elements' compounds, so a missing competing phase is likelier than usual.", "Without a U, r²SCAN+rVV10 can turn an insulating oxide or halide with moments into a metal.", "The magnetic orders were compared without spin–orbit coupling, which is strong on Ir, and can change which is lowest.", "r²SCAN+rVV10 can give a metal moments that are too large, or that the real one lacks, and can choose the wrong order."], "caution": "Some of these results are doubtful; see the notes after them.", "structure": {"cell": {"a": 6.703, "c": 18.034}, "sites": [["Fr", "3a", 0, 0, 0], ["Ir", "3b", 0, 0, 0.5], ["Cl", "18h", 0.1625, 0.8375, 0.427]], "relaxed_in": "r²SCAN+rVV10", "starting_structure": "a guess, made by putting other elements into another crystal's structure, with its cell estimated from like compounds, by learned potentials and a fit to DFT's volumes"}, "values": {"curie_temperature_K": 149, "mean_field_temperature_K": 198, "curie_weiss_temperature_K": 198, "model_keeps_the_order": true, "magnon_bandwidth_meV": 72, "spin_wave_stiffness_meV_Å2": 341, "exchange_stiffness_pJ_per_m": 1.2, "mean_spins_with_what_they_induce_μB": {"Ir": 2.0}, "chief_couplings": [{"pair": "Ir–Ir", "distance_Å": 6.7, "neighbours": 6, "J_meV": 6.44}, {"pair": "Ir–Ir", "distance_Å": 7.15, "neighbours": 6, "J_meV": 2.56}, {"pair": "Ir–Ir", "distance_Å": 9.8, "neighbours": 6, "J_meV": 0.16}, {"pair": "Ir–Ir", "distance_Å": 11.87, "neighbours": 12, "J_meV": -0.25}]}, "ground_state": {"method": "r²SCAN+rVV10", "program": "dft", "energy_above_hull_meV_per_atom": 33, "magnetic_order": "ferromagnetic"}, "notes_on_the_results": {"notes": ["An oxide or a halide without a gap is often a false metal, whose couplings can be far from the real crystal's.", "In this calculation it is a metal. The moment on Cl (0.16 μB) counts as induced, and not as a spin. Induced moments are by Hirshfeld's partitioning.", "All of one atom's couplings add up to: Ir +51.1 meV. The model fades them out between 12 and 24 Å, and each sum is of the faded ones, though the chief couplings are given whole.", "In the model this order is stable against every small turn, so no spiral, canting or other order lies lower.", "The magnons are from linear spin-wave theory without anisotropy. Their stiffness is the geometric mean of three principal values that run from 240 to 400 meV Å². The higher magnons would be broadened by the electrons' spin flips.", "The response is on a k-mesh of 432 points, with a smearing of 0.1 eV.", "A metal's distant couplings converge slowly. In our test on 142 metals of up to 16 atoms, by the force theorem, a k-mesh 1.5 times as fine, with the couplings faded out by 36 Å, changed the mean-field temperature by a median 1%. It changed those stiffnesses and magnon speeds that we would give as values by a median 3%, and one in ten by over 14%, and it reversed the order's stability against small turns in 9 of the metals.", "The remaining notes are on the crystal's structure and ground state.", "The Ir ions lie on a symmetry axis and, by a rough count from the net moment, may have their d level partly filled. Uniform strains that split it led to no clearly lower state, but no run started from a Jahn–Teller distortion that alternates from ion to ion. So r²SCAN+rVV10 could have missed a gap that needs such a distortion, or an order of the orbitals or charges.", "By the formula's charges, its Ir has four 5d electrons, and in an octahedron spin–orbit coupling usually leaves such an ion with no moment (J = 0). So the real crystal may well have no moments on Ir, and no order of them. In our tests K₂OsBr₆ and Ba₂YIrO₆ kept their moments even with the coupling, though both are really non-magnetic (Warzanowski et al., doi:10.1103/PhysRevB.108.125120, 2023; and Hammerath et al., arXiv:1707.06027, 2017)."]}, "run_times": {"this_property": ["r²SCAN single point (8 atoms, 4×4×4 k-mesh, spin-polarised, light settings): 10 s on 4 vCPUs (Intel Xeon).", "r²SCAN single point with exchange couplings (8 atoms, 432 k-points, spin-polarised): 4.8 min on 4 vCPUs (Intel Xeon).", "UppASD, classical Heisenberg Monte Carlo temperature scan with the model's ground state and spin waves (1 spin and 118 couplings per cell, supercells of some thousands of spins): 1.9 min on 2 vCPUs (AMD EPYC).", "Together these used 24 vCPU-minutes."]}}